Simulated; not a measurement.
{"formula": "Ba2Pd2Ag15", "space_group": "R-3m", "property": "plasma frequency and Fermi velocity", "method": {"name": "r²SCAN", "program": "The DFT code and BoltzTraP2 26.3.1", "known_error": "In our tests on 28 metals, its plasma frequencies missed the measured ones by 13% in the median and were mostly too high, most of all in the magnets Fe and FeSn, at 1.7 and 2.6 times the measured."}, "notes": ["BoltzTraP2 interpolated the bands from 3488 irreducible k-points. The sums over the Fermi surface are at 300 K, without spin–orbit coupling. The plasma frequency is Drude's, unscreened. All electrons are taken to have one mean free path λ, which isn't calculated. Correlations that make electrons heavier are left out."], "structure": {"cell": {"a": 9.737, "c": 14.035}, "sites": [["Ba", "6c", 0, 0, 0.333], ["Pd", "6c", 0, 0, 0.098], ["Ag", "9d", 0.5, 0, 0.5], ["Ag", "18f", 0.2881, 0, 0], ["Ag", "18h", 0.1652, 0.8348, 0.1796]], "relaxed_in": "r²SCAN", "starting_structure": "a calculated one from the Alexandria database"}, "values": {"plasma_frequency_eV": 4.27, "rms_fermi_velocity_1e5_m_per_s": 6.67, "resistivity_times_mean_free_path_1e-16_ohm_m2": 19.3, "lowest_plasma_frequency_eV": 3.92, "highest_plasma_frequency_eV": 4.9, "resistivity_times_mean_free_path_along_best_axis_1e-16_ohm_m2": 15.5, "resistivity_times_mean_free_path_along_worst_axis_1e-16_ohm_m2": 22.0}, "ground_state": {"method": "r²SCAN", "program": "dft", "energy_above_hull_meV_per_atom": 44, "magnetic_order": "none"}, "notes_on_the_results": {"notes": ["The plasma frequency is 3.92 eV in the ab plane and 4.90 along c, with a root mean square of 4.27. On their own k-mesh, these sums have 0.32 states per eV and atom at the Fermi level.", "The resistivity times λ is 22.0 × 10⁻¹⁶ Ω m² in the ab plane and 15.5 along c, with a harmonic mean of 19.3."]}, "run_times": {"this_property": ["r²SCAN single point with band energies, 17 runs (19 atoms, 112 k-points): from 25 s (bands at 182 k-points) to 5.5 min (bands at 582 k-points) on 16 vCPUs, summing to 43 min.", "BoltzTraP2, band interpolation and Boltzmann transport, 5 runs (19 atoms): from 4 s (6 bands, 85 irreducible k-points) to 15 s (6 bands, 1,248 irreducible k-points) on 4 vCPUs (AMD EPYC), summing to 35 s.", "BoltzTraP2, band interpolation and Boltzmann transport (19 atoms, 6 bands, 3,488 irreducible k-points): 40 s on 32 vCPUs (AMD EPYC).", "Together these used 12 vCPU-hours."]}}